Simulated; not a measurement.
{"formula": "Ca3Co(CN)3", "space_group": "P6_3/m", "property": "spin–orbit splittings at the band edges", "method": {"name": "r²SCAN with spin–orbit coupling", "program": "dft", "known_error": "In our tests on 11 semiconductors with no atom heavier than tellurium, r²SCAN's split-off energies were typically 5% under the measured ones (in Carrier and Wei, arXiv:cond-mat/0403409), while its gaps are usually too narrow, and its spin splittings have had only one test against measurement (Sakano et al., arXiv:1205.3005)."}, "notes": ["The bands, and so the gap, were made self-consistent with spin–orbit coupling, with no atom moved.", "The crystal has an inversion, which with time reversal keeps every level twofold, so no band's spins are split.", "Coordinates of k are in the reciprocal axes of the conventional cell.", "The remaining notes are on the crystal's structure and ground state.", "The gap in r²SCAN is typically 20 to 30% too narrow, by our tests."], "values": {"r²SCAN_gap_without_the_coupling_eV": 1.19, "r²SCAN_gap_with_the_coupling_eV": 1.19, "valence_top_at": "near k = (0.31, 0.27, 0.29)", "conduction_bottom_at": "Γ", "valence_spin_splitting_meV": 0, "valence_spin_splitting_coefficient_α_eV_Å": 0, "conduction_spin_splitting_meV": 0, "conduction_spin_splitting_coefficient_α_eV_Å": 0}, "structure": {"cell": {"a": 8.342, "c": 5.039}, "sites": [["Ca", "6h", 0.3622, 0.0591, 0.25], ["Co", "2c", "1/3", "2/3", 0.25], ["C", "6h", 0.1417, 0.6953, 0.25], ["N", "6h", 0.0161, 0.7328, 0.25]], "relaxed_in": "r²SCAN", "starting_structure": "a guess, made by putting other elements into another crystal's structure, and relaxing or resizing it with learned potentials"}, "ground_state": {"method": "r²SCAN", "program": "dft", "energy_above_hull_meV_per_atom": 0, "magnetic_order": "none"}, "notes_on_the_results": {"notes": ["Without the coupling, neither edge is a threefold level that lies clear of the other bands, so no split-off energy is given."]}, "run_times": {"this_property": ["r²SCAN+SOC single point with band energies (20 atoms, 45 k-points, with a search for the band edges over many further k-points): 21 s on 16 vCPUs (Intel Xeon)."]}}